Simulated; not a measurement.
{"formula": "Sc6RhPd5", "space_group": "Cmmm", "property": "Bader charges", "method": {"name": "r²SCAN, with Bader's analysis of the density", "program": "our DFT code", "known_error": "In our tests on over 100 crystals, our DFT code's and VASP's mean charges of an element differed by 0.01 e in the median, and by about 0.3 e at most, in perchlorates, where our DFT code's match a calculation with all the electrons."}, "notes": ["A Bader charge is not an oxidation state: in a salt it's usually smaller, and in an alloy it also counts how the atoms share the space.", "Our own script averages the atoms' charges, and gives any maximum of the density on a bond between two like atoms of a non-metal or metalloid to those atoms.", "Electrons between the atoms, as in an electride, count as an atom's unless the density has a maximum there."], "structure": {"cell": {"a": 4.637, "b": 13.904, "c": 6.57}, "sites": [["Sc", "4k", 0, 0, 0.2452], ["Sc", "8n", 0, 0.3355, 0.2475], ["Rh", "2b", 0.5, 0, 0], ["Pd", "2c", 0.5, 0, 0.5], ["Pd", "4i", 0, 0.1671, 0], ["Pd", "4j", 0, 0.1674, 0.5]], "relaxed_in": "r²SCAN", "starting_structure": "a calculated one from the Alexandria database"}, "values": {"mean_charges_e": {"Sc": 1.59, "Rh": -1.78, "Pd": -1.56}, "mean_basin_volumes_Å3": {"Sc": 10.8, "Rh": 25.1, "Pd": 24.4}}, "ground_state": {"method": "r²SCAN", "program": "our DFT code", "energy_above_hull_meV_per_atom": 6, "magnetic_order": "none"}, "run_times": {"this_property": ["Our DFT code, r²SCAN single point with Bader charges (12 atoms, 432 k-points): 9 s on 16 vCPUs (AMD EPYC)."]}}